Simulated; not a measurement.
{"film": "amorphous InGaZnO₄", "defect": "one added F", "series": "Added F atoms in amorphous InGaZnO₄, from site to site", "method": "Plane-wave PAW DFT in our DFT code, at the one k-point (¼, ¼, ¼) and at the film's own fixed lattice. r²SCAN found the structures, with the middle of a smooth cutoff at 330 eV in the searches and then at 540 eV. HSE06, DD-PBE0 and HISS are single points at those structures, at 510 eV. DD-PBE0 has 1/ε∞ = 0.276 of exact exchange, by the film's calculated ε∞, and HISS is a double range-separated hybrid. An even number of electrons was relaxed without spin, and then tested for a lower magnetic state in r²SCAN, but not in the hybrids. \"HSE06, relaxed\" is no single point, but has each structure converged again in HSE06. At each charge DFT relaxed starting structures about the site. Where a first round of those gave a form of the wanted sort, with an even number of electrons, a learned potential proposed more. The lowest form of that sort was taken, which needn't be the lowest in the cell. Where hops were searched, it then settled, step by step, into any lower minimum that it reaches with its charge kept, either over less than 0.2 eV or, if that minimum is no hop away, by a way no higher than its lowest hop. The film wasn't annealed about it. Only the ion F⁻ was searched, between the film's atoms or in the place of an O that it pushes out. The first starts lay within about 3.5 Å of the chosen O, and were followed wherever they relaxed to. A formation energy has the Fermi level at the same method's conduction edge, counts F from ½F₂ at rest, and has Kumagai and Oba's correction for a charge's images. The edges are from a 2×2×2 mesh through Γ. Electrons that spread over more than a quarter of the atoms are the band's, and give no value. Atoms' charges and spins, lengths and harmonic wavenumbers are r²SCAN's, the last with all but the defect's own atoms held. A free energy adds the ideal gases, those atoms' modes and an O₂'s spin states, less the chosen O's three modes for each O of the film that those atoms include or replace, and no other change in the film's vibrations or edges. To see whether the glass itself had relaxed, each of r²SCAN's forms was undone and relaxed, which can miss a gain. A form one hop away wasn't, and may include one. It's the end of a hop that was recorded, and others may end lower. In, Ga and Zn count as bonded to O, F or N within 2.65, 2.35 and 2.5 Å, and to Cl within 0.35 more. Two anions are bonded within 2.1 Å, or 2.3 with Cl. A metal's count of O leaves out an added O₂. Its bond to O is broken or made if it passes that length by 0.15 Å on both sides. Coordinates are in Å from the middle of the defect's anions, or from the O that has most of a lone hole, as are a form's distances to the chosen site and to other forms. The film's change leaves out any atom that is added or taken out, with its bonds.", "film's_making": "The film is modelled by 8 cubic, periodic and stoichiometric cells of 168 atoms, with no surface and no hydrogen of their own. A learned potential cooled each from a melt, at 10 K/ps from 1,900 to 700 K, at no pressure. r²SCAN relaxed the cells to zero pressure, though a cube keeps a shear stress of about 1 GPa, and aged them: it put a vacancy (neutral, and +2) or a proton at each O, or a hydride beside each metal atom, relaxed, undid that and relaxed again, and kept any form that was over 0.04 eV lower with no O–O or metal–metal bond. A wider search can still find lower ones. A sputtered or ALD film isn't made so, and its structure may differ.", "known_errors": "At 30 sites of ten such defects in three compositions, r²SCAN's search was repeated with up to twice the starts and other random shakes. Of their 55 forms, 51 kept their energy within 0.05 eV. The other four differed by 0.3 to 0.5 eV (20 to 35% of r²SCAN's mean gap), two each way, so a search can miss a lower form. In cells four times as large, relaxed again in r²SCAN at the lower cutoff and with no new search, 55 formation energies moved by 0.13 eV, and 39 levels by 0.12 (root mean squares; both about 9% of that gap). Those of charged added O, of two holes and of two trapped electrons moved by up to 0.5. At the same structures, 16 r²SCAN levels differed in VASP by 0.04 eV, and 47 formation energies by 0.08 (root mean squares; 3 and 6% of that gap).", "lab_check": "No energy or level of this defect in an amorphous film was compared with a measurement, so those and their trends with composition are unchecked. In crystals, the enthalpies of making ZnF₂ and GaF₃ from their metals' oxides and F₂, with O₂ given off, were compared with measured ones, at 298 K and with r²SCAN's harmonic modes. HSE06's were 2.5% off (0.05 eV for each F; a root mean square), within our bar of 0.2 eV, r²SCAN's and DD-PBE0's 3%, and HISS's 6%. HSE06's gap of amorphous InGaZnO₄ is 21% under measured ones, and DD-PBE0's and HISS's are 8 to 9% over.", "cell": {"atoms": "In24 Ga24 Zn24 O96", "side_Å": 12.85, "film's_density_g/cm³": 5.84}, "site": "cell 7, site 153, an O that was chosen at random, apart from its cell's others", "cell's_gap_eV": {"r²SCAN": 1.25, "HSE06": 2.35, "DD-PBE0": 3.3, "HISS": 3.25, "HSE06, relaxed": 2.42}, "calculated_static_permittivity_in_the_correction": 13.1, "charges": [{"charge": "−1", "starting_structures": "45", "it_is": "a fluoride ion", "its_anions": [{"atom": "F", "its_metals_(and_how_many_O_each_has)": "Zn at 2.07 Å (4 O), Zn at 2.10 Å (4 O), Zn at 2.11 Å (4 O)", "Bader_charge_e": -0.8}], "from_the_chosen_site_Å": 3.76, "film's_change": {"furthest_move": "Zn by 0.78 Å", "move_over_0.5_Å": "3 Zn and 3 O", "bonds_broken": "1 Ga–O and 3 Zn–O", "bonds_made": "1 In–O and 3 Zn–O"}, "atoms_within_3.5_Å_xyz": "F 0.00 0.00 0.00; Zn 0.67 1.82 0.71; Zn -0.96 0.66 -1.74; Zn -0.85 -1.61 1.08; O -0.99 -1.31 -2.07; O -0.91 2.48 -0.44; O 2.20 0.80 1.45; In 2.50 -1.09 0.74; O -0.29 -0.51 2.79; O 0.91 -2.49 1.10; O 2.16 -1.20 -1.46; O -2.55 -0.77 1.31; Zn 0.51 -2.46 -1.84; O 0.60 1.46 -2.69; Ga 1.97 0.21 -2.71", "its_own_atoms'_wavenumbers_cm⁻¹": [328, 310, 193], "formation_energy_eV": {"r²SCAN": -3.08, "HSE06": -3.13, "DD-PBE0": -3.61, "HISS": -3.96, "HSE06, relaxed": -3.16}, "of_which_the_images'_correction_in_r²SCAN_eV": 0.1, "to_add_for_a_free_energy_eV": {"against": "1 bar of F₂"}}], "notes": ["At charge −1, the film doesn't go back once the defect is undone, but in r²SCAN stays 0.21 eV over where it began."], "note_on_the_runs": "A run of rough relaxations has up to four, with the time of all and the steps of the longest.", "run_times": ["rough r²SCAN relaxations of a search, in our DFT code, 13 runs (168 to 169 atoms): 124 to 1,430 s each on 4 vCPUs (AMD EPYC, Intel Xeon).", "relaxations with a learned potential, and not DFT (169 atoms): 8 s on one shared H100.", "r²SCAN relaxation and single point, in our DFT code, 2 runs (168 to 169 atoms): 170 to 453 s each on 8 vCPUs (AMD EPYC, Intel Xeon).", "single points in HSE06, DD-PBE0, HISS, with the search for lower states, in our DFT code (169 atoms): 66 s on one H100.", "HSE06 relaxation and single point, in our DFT code (169 atoms): 26 s on one H100.", "r²SCAN force constants by finite differences, in our DFT code, 2 runs (168 to 169 atoms): 259 to 569 s each on 8 vCPUs (AMD EPYC, Intel Xeon).", "the molecule F₂ in each method, with its modes, in our DFT code (2 atoms): 120 s on 8 vCPUs (AMD EPYC).", "rough r²SCAN relaxations of a search, in our DFT code (168 atoms): 43 s on 8 vCPUs (AMD EPYC).", "r²SCAN relaxation and single point, in our DFT code (168 atoms): 13 s on one H200.", "single points in HSE06, DD-PBE0, HISS, with the search for lower states, in our DFT code (168 atoms): 38 s on one H200.", "HSE06 relaxation and single point, in our DFT code (168 atoms): 26 s on one H200.", "single points in r²SCAN, HSE06, DD-PBE0, HISS, with the search for lower states, in our DFT code (168 atoms): 134 s on one H200.", "single points in HSE06, with the search for lower states, in our DFT code (168 atoms): 43 s on one H200."]}